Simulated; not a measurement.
{"formula": "GaSiO3", "space_group": "P-31m", "property": "infrared spectrum", "method": {"name": "r²SCAN, from the harmonic vibrations at Γ and the Born charges", "program": "dft", "known_error": "In our tests of r²SCAN on 200 measured infrared and Raman lines of 41 crystals, half of the frequencies were within 1.6% and nine in ten within 7%, soft ones worst, but no intensity was compared with a measurement."}, "notes": ["By symmetry, the optical modes are 3A1g + 5Eg, seen in Raman spectra alone; 3A2u + 4Eu, seen in infrared spectra alone; and A1u + 2A2g, seen in neither.", "Only a few kinds of bond are examined in naming a mode's motion, so it may also stretch others.", "The lines are at their harmonic, transverse frequencies. Stability away from Γ wasn't calculated. Intensities are areas, averaged over directions and for a mole of the formula as it's written. A relative one has the largest as 100, and is null where symmetry forbids the line. Brackets give the direction of the field that is absorbed. Only the main shares of the kinetic energy are given.", "The remaining notes are on the crystal's structure and ground state.", "The gap in r²SCAN is typically 20 to 30% too narrow, by our tests."], "values": {"infrared_active_lines": 7, "strongest_line_cm-1": 624, "its_intensity_km_per_mol": 2704, "total_intensity_km_per_mol": 4229, "highest_polar_longitudinal_frequency_cm-1": 942, "lines": [{"frequency_cm-1": 190, "symmetry": "Eg", "relative_intensity": null, "raman_active": true, "kinetic_energy": "Ga 93%"}, {"frequency_cm-1": 223, "symmetry": "A2u (∥ c)", "relative_intensity": 6, "raman_active": false, "kinetic_energy": "Ga 47%, O 44%"}, {"frequency_cm-1": 283, "symmetry": "Eu (⊥ c)", "relative_intensity": 7, "raman_active": false, "kinetic_energy": "Ga 49%, O 36%, Si 16%"}, {"frequency_cm-1": 341, "symmetry": "A1g", "relative_intensity": null, "raman_active": true, "kinetic_energy": "Ga 98%"}, {"frequency_cm-1": 341, "symmetry": "Eg", "relative_intensity": null, "raman_active": true, "kinetic_energy": "O 94%"}, {"frequency_cm-1": 358, "symmetry": "A2g", "relative_intensity": null, "raman_active": false, "kinetic_energy": "Si 94%"}, {"frequency_cm-1": 449, "symmetry": "Eu (⊥ c)", "relative_intensity": 5, "raman_active": false, "kinetic_energy": "O 76%, Si 21%"}, {"frequency_cm-1": 517, "symmetry": "A1g", "relative_intensity": null, "raman_active": true, "kinetic_energy": "O 100%"}, {"frequency_cm-1": 528, "symmetry": "A2u (∥ c)", "relative_intensity": 2, "raman_active": false, "kinetic_energy": "O 86%"}, {"frequency_cm-1": 540, "symmetry": "Eg", "relative_intensity": null, "raman_active": true, "kinetic_energy": "O 98%", "motion": "stretches Si–O"}, {"frequency_cm-1": 624, "symmetry": "Eu (⊥ c)", "relative_intensity": 100, "raman_active": false, "kinetic_energy": "O 58%, Si 41%", "motion": "stretches Si–O"}, {"frequency_cm-1": 629, "symmetry": "Eg", "relative_intensity": null, "raman_active": true, "kinetic_energy": "Si 94%", "motion": "stretches Si–O"}, {"frequency_cm-1": 662, "symmetry": "Eu (⊥ c)", "relative_intensity": 0, "raman_active": false, "kinetic_energy": "O 97%", "motion": "stretches Si–O"}, {"frequency_cm-1": 680, "symmetry": "A2g", "relative_intensity": null, "raman_active": false, "kinetic_energy": "O 94%", "motion": "stretches Si–O"}, {"frequency_cm-1": 742, "symmetry": "A1u", "relative_intensity": null, "raman_active": false, "kinetic_energy": "O 100%", "motion": "stretches Si–O"}, {"frequency_cm-1": 785, "symmetry": "A2u (∥ c)", "relative_intensity": 37, "raman_active": false, "kinetic_energy": "Si 62%, O 37%", "motion": "stretches Si–O"}, {"frequency_cm-1": 819, "symmetry": "Eg", "relative_intensity": null, "raman_active": true, "kinetic_energy": "O 97%", "motion": "stretches Si–O"}, {"frequency_cm-1": 828, "symmetry": "A1g", "relative_intensity": null, "raman_active": true, "kinetic_energy": "O 98%"}]}, "structure": {"cell": {"a": 4.656, "c": 6.083}, "sites": [["Ga", "2e", 0, 0, 0.3036], ["Si", "2c", "1/3", "2/3", 0], ["O", "6k", 0.3648, 0, 0.16]], "relaxed_in": "r²SCAN", "starting_structure": "a calculated one from the Alexandria database"}, "ground_state": {"method": "r²SCAN", "program": "dft", "energy_above_hull_meV_per_atom": 59, "magnetic_order": "none"}, "notes_on_the_results": {"notes": ["The Born charges, as means over directions and each element's atoms, are 2.37 for Ga, 3.76 for Si and −2.04 for O. A line's dipole needn't follow from the mean Born charges, since their principal values run from −2.83 to −1.30 for O."]}, "run_times": {"this_property": ["r²SCAN DFPT Γ-point phonons, permittivity and Born charges with their ground state (10 atoms, 81 k-points, further k-points of its own for the field's response): 15 s on 16 vCPUs (AMD EPYC)."]}}